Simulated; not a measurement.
{"formula": "Sr4Al6MoO16", "space_group": "I-4m2", "property": "Bader charges", "method": {"name": "r²SCAN, with Bader's analysis of the density", "program": "our DFT code", "known_error": "In our tests on over 100 crystals, our DFT code's and VASP's mean charges of an element differed by 0.01 e in the median, and by about 0.3 e at most, in perchlorates, where our DFT code's match a calculation with all the electrons."}, "notes": ["Sites are numbered by element in the order of the structure's list, and are given only where an element's atoms differ by 0.05 e or more.", "A Bader charge is not an oxidation state: in a salt it's usually smaller, and in an alloy it also counts how the atoms share the space.", "Our own script averages the atoms' charges, and gives any maximum of the density on a bond between two like atoms of a non-metal or metalloid to those atoms.", "The remaining notes are on the crystal's structure and ground state.", "In a wide-gap oxide of Ti, V, Nb, Ta, Mo or W, the gap in r²SCAN is typically 0 to 15% below the measured edge of absorption, by our tests."], "values": {"mean_charges_e": {"Sr": 1.68, "Al": 2.57, "Mo": 2.66, "O": -1.55}, "charges_of_unlike_sites_e": {"O1": -1.7, "O2": -1.69, "O3": -1.7, "O4": -1.11}, "mean_basin_volumes_Å3": {"Sr": 18.4, "Al": 3.5, "Mo": 12.1, "O": 19.7}}, "structure": {"cell": {"a": 9.409, "c": 9.595}, "sites": [["Sr", "8g", 0.2416, 0.2416, 0], ["Al", "2a", 0, 0, 0], ["Al", "2b", 0, 0, 0.5], ["Al", "8i", 0.2481, 0, 0.254], ["Mo", "2c", 0, 0.5, 0.25], ["O", "8h", 0.3388, 0.8388, 0.25], ["O", "8i", 0.1536, 0, 0.0988], ["O", "8i", 0.1641, 0, 0.4155], ["O", "8i", 0.347, 0, 0.858]], "relaxed_in": "r²SCAN", "starting_structure": "a calculated one from the Materials Project"}, "ground_state": {"method": "r²SCAN", "program": "our DFT code", "energy_above_hull_meV_per_atom": 9, "magnetic_order": "none"}, "run_times": {"this_property": ["Our DFT code, r²SCAN single point with Bader charges (27 atoms, 5×5×5 k-mesh): 46 s on 4 vCPUs (AMD EPYC)."]}}